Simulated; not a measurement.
{"formula": "NaBaPdH3", "space_group": "P6_3/mmc", "property": "effective masses", "method": {"name": "r²SCAN without spin–orbit coupling or phonons, as the bare bands' conductivity masses, averaged over each edge's carriers at 300 K", "program": "The DFT code and BoltzTraP2 26.3.1", "known_error": "In our tests against HSE06 with spin–orbit coupling, r²SCAN's mean masses were 8% off for the electrons of 12 semiconductors and 13% off for the holes of nine, which were mostly too light."}, "notes": ["A carrier's mass is the harmonic mean over directions.", "The distance to the next band is the least at one k-point, among the states within 0.1 eV of the edge.", "Coordinates of k are in the reciprocal axes of the conventional cell.", "The remaining notes are on the crystal's structure and ground state.", "The gap in r²SCAN is typically 20 to 30% too narrow, by our tests."], "values": {"electron_mass_mₑ": 0.52, "electron_masses_by_direction_mₑ": {"in the ab plane": 0.98, "along c": 0.26}, "electron_density_of_states_mass_mₑ": 2.2, "effective_density_of_conduction_states_at_300_K_per_cm3": 8e+19, "conduction_bottom_at": "near k = (0.49, 0, 0.44)", "distance_to_the_next_conduction_band_eV": 0.0, "hole_mass_mₑ": 0.9, "hole_masses_by_direction_mₑ": {"in the ab plane": 0.76, "along c": 1.4}, "hole_density_of_states_mass_mₑ": 1.9, "effective_density_of_valence_states_at_300_K_per_cm3": 6.6e+19, "valence_top_at": "M", "distance_to_the_next_valence_band_eV": 0.5}, "structure": {"cell": {"a": 6.066, "c": 6.055}, "sites": [["Na", "2a", 0, 0, 0], ["Ba", "2c", "1/3", "2/3", 0.25], ["Pd", "2d", "1/3", "2/3", 0.75], ["H", "6h", 0.8312, 0.6624, 0.25]], "relaxed_in": "r²SCAN", "starting_structure": "a measured one from the Crystallography Open Database"}, "ground_state": {"method": "r²SCAN", "program": "dft", "energy_above_hull_meV_per_atom": 0, "magnetic_order": "none"}, "run_times": {"this_property": ["r²SCAN single point with band energies, 2 runs (12 atoms, 4×4×4 k-mesh): 7 s (bands at 1 k-point) and 8 s (bands at 32 k-points) on 4 vCPUs (AMD EPYC).", "r²SCAN single point with band energies, 5 runs (12 atoms, 4×4×4 k-mesh): from 6 s (bands at 189 k-points) to 10 s (bands at 320 k-points) on 16 vCPUs, summing to 40 s.", "BoltzTraP2, band interpolation and Boltzmann transport (12 atoms, 4 bands, 669 irreducible k-points): 28 s on 4 vCPUs (Intel Xeon).", "Together these used 14 vCPU-minutes."]}}